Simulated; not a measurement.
{"formula": "Mg5O(OH)8", "space_group": "P-3m1", "property": "relaxed structure and formation energy", "method": {"name": "r²SCAN+rVV10", "program": "dft", "known_error": "On layered crystals in our tests, it missed measured formation enthalpies by 0.08 eV per atom and volumes by 1.9% on average. Its competing phases and elements may have used any of our builds. Put on one zero, their energies agreed within 0.13 meV per atom in nine of ten, but about one magnetic run in fifty ended in another state."}, "notes": ["A learned potential took the relaxation's first steps, and DFT finished it. No distortion of lower symmetry was looked for, except any that an order of spins or orbitals brings, so the crystal may be unstable against one.", "The hull is built from a list of measured and predicted phases of these elements, in the same method. Most of those were relaxed by a learned potential and then loosely by DFT, which in a few left the potential's cell as it was.", "The formation energy leaves out zero-point energy, which matters with so much hydrogen.", "A label such as Mg1 counts that element's sites, in the structure's order.", "The formation energy is relative to hcp Mg, O₂ molecules and H₂ molecules.", "Our list of phases has no other structure of this formula, so none was compared.", "The gap in r²SCAN+rVV10 is typically 20 to 30% too narrow, by our tests."], "values": {"formation_energy_eV_per_atom": -2.0, "energy_above_hull_meV_per_atom": 10, "cohesive_energy_eV_per_atom": 4.43, "band_gap_eV": 4.74, "gap_is_direct": true, "least_direct_gap_eV": 4.74, "density_g_per_cm3": 2.58, "volume_Å3_per_atom": 8.02, "magnetic_order": "none", "dimensions_of_bonding": 2, "is_polar": false, "nearest_neighbours_Å": {"O–H": 0.96, "Mg–O": 2.07}, "neighbours": {"Mg1 and Mg2": "6 O at 2.07 Å [MgO₆ octahedron, angles 83 to 97°]", "Mg3": "6 O (3 at 2.07 and 3 at 2.16 Å) [MgO₆ octahedron, angles 86 to 97°]", "O1": "6 Mg at 2.16 Å", "O2, O3, O4 and O5": "1 H at 0.96 Å and 3 Mg at 2.07 Å", "H1, H2, H3 and H4": "1 O at 0.96 Å, facing 3 O at 2.39 to 2.47 Å (O–H···O 131 to 134°)"}, "shortest_distances_of_other_pairs_Å": {"Mg–Mg": 3.0}, "lowest_mixture_of_other_formulas": [{"formula": "Mg(OH)2", "space_group": "P-3m1", "share_of_atoms": 0.909, "formation_energy_eV_per_atom": -1.908, "structure_is_from": "the Materials Project"}, {"formula": "MgO", "space_group": "Fm-3m", "share_of_atoms": 0.091, "formation_energy_eV_per_atom": -3.026, "structure_is_from": "the Materials Project"}], "energy_above_that_mixture_meV_per_atom": 10}, "structure": {"cell": {"a": 3.101, "c": 21.171}, "sites": [["Mg", "1a", 0, 0, 0], ["Mg", "2c", 0, 0, 0.2188], ["Mg", "2d", "1/3", "2/3", 0.4431], ["O", "1b", 0, 0, 0.5], ["O", "2d", "1/3", "2/3", 0.0494], ["O", "2d", "1/3", "2/3", 0.268], ["O", "2d", "1/3", "2/3", 0.606], ["O", "2d", "1/3", "2/3", 0.8306], ["H", "2d", "1/3", "2/3", 0.0947], ["H", "2d", "1/3", "2/3", 0.3133], ["H", "2d", "1/3", "2/3", 0.6514], ["H", "2d", "1/3", "2/3", 0.876]], "relaxed_in": "r²SCAN+rVV10", "before_relaxation": {"source": "a calculated one from the Materials Project", "space_group": "P-3m1", "cell": {"a": 3.105, "c": 21.168}, "sites": [["Mg", "1a", 0, 0, 0], ["Mg", "2c", 0, 0, 0.2193], ["Mg", "2d", "1/3", "2/3", 0.4427], ["O", "1b", 0, 0, 0.5], ["O", "2d", "1/3", "2/3", 0.0494], ["O", "2d", "1/3", "2/3", 0.2686], ["O", "2d", "1/3", "2/3", 0.6065], ["O", "2d", "1/3", "2/3", 0.8301], ["H", "2d", "1/3", "2/3", 0.0949], ["H", "2d", "1/3", "2/3", 0.314], ["H", "2d", "1/3", "2/3", 0.652], ["H", "2d", "1/3", "2/3", 0.8756]]}}, "notes_on_the_results": {"notes": ["Through their 6 O, Mg1 and Mg2 each share edges with 6 Mg. Through its 6 O, Mg3 shares edges with 9 Mg, and corners with 3 Mg (Mg–O–Mg 180°).", "The strongest bonds, judged by their lengths, form layers, and the shortest contact between those is H–H at 1.90 Å. Between atoms other than H it is O–O at 3.11 Å.", "The relaxed crystal is itself among the listed phases, one from the Materials Project, and the Materials Project or the COD lists a sample in its space group.", "No moments survive from a start with parallel spins.", "The band gap is direct, at Γ. The valence bands are as high at A, to within 0.01 eV."]}, "run_times": {"relaxation_and_ground_state": ["The learned potential PET-MAD, first guess at the structure, which DFT may not use (22 atoms): 10 s on 4 vCPUs (Intel Xeon).", "r²SCAN+rVV10 single point (22 atoms, 144 k-points, spin-polarised): 16 s on 4 vCPUs (Intel Xeon Platinum 8488C).", "r²SCAN+rVV10 relaxation, 2 runs (22 atoms): 6 s (144 k-points, 7 steps) and 8 s (288 k-points, 2 steps) on 16 vCPUs (AMD EPYC).", "r²SCAN+rVV10 single point with band energies, 2 runs (22 atoms, 144 k-points): 4 s (bands at 8 k-points) and 24 s (bands at 52 k-points) on 4 vCPUs (Intel Xeon).", "Together these used 7.3 vCPU-minutes."]}}